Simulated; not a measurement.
{"formula": "Rb2GeSi3O9", "space_group": "P6_3/m", "property": "Seebeck coefficient against doping and temperature", "of": {"carriers": "electrons"}, "method": {"name": "Boltzmann equation at a constant relaxation time, on r²SCAN's bands with spin–orbit coupling", "program": "The DFT code and BoltzTraP2 26.3.1", "known_error": "In our only tests with gaps over 1 eV in r²SCAN, on three oxides and TiCoSb, whose gaps reach 2.2 eV, it fell short of all 14 measured coefficients, typically by a third. Our checks add no k-points between the lines that a note describes, so a value can occasionally be off by several times what they show, above all where many bands cross near an edge, as in a supercell."}, "notes": ["Each mass is that of one parabolic band with as many electrons and the same conductivity or Seebeck coefficient.", "The values without an axis are for grains of all orientations side by side.", "While one sign of carrier conducts, the coefficient depends on how the relaxation time changes with energy, and not on its length. The second set of values has scattering in proportion to the density of states, which in doped crystals missed measurements by more, nearly always falling short, and sometimes had the wrong sign.", "The highest power factor is sought among the dopings of 10¹⁷ to 10²¹ per cm³ that give the coefficient the carriers' own sign, and leave the Fermi level within 0.5 eV of the gap.", "Doping only moves the Fermi level in the static crystal's bands, which is crude at 10²¹ per cm³. Phonon drag and polarons are left out, and whether the crystal can be so doped or so heated isn't calculated.", "The remaining notes are on the crystal's structure and ground state.", "The gap in r²SCAN is typically 20 to 30% too narrow, by our tests."], "caution": "Some of these results are doubtful; see the notes after them.", "values": {"net_doping_per_cm3": [1e+18, 1e+19, 1e+20, 1e+21], "seebeck_coefficient_microvolt_per_K": {"300 K": [-391, -202, -63, null], "600 K": [-482, -286, -116, null], "900 K": [-535, -338, -156, null]}, "seebeck_coefficient_with_scattering_by_density_of_states_microvolt_per_K": {"300 K": [-346, -161, -39, null], "600 K": [-434, -240, -79, null], "900 K": [-485, -289, -112, null]}, "seebeck_coefficient_by_axis_microvolt_per_K": {"a": {"300 K": [-391, -201, -62, null], "600 K": [-481, -286, -115, null], "900 K": [-534, -337, -155, null]}, "c": {"300 K": [-392, -202, -63, null], "600 K": [-482, -287, -117, null], "900 K": [-537, -340, -158, null]}}, "conductivity_over_relaxation_time_1e18_per_ohm_m_s": {"300 K": [0.062, 0.61, 5.8, null], "600 K": [0.06, 0.59, 5.7, null], "900 K": [0.058, 0.57, 5.6, null]}, "conductivity_over_relaxation_time_by_axis_1e18_per_ohm_m_s": {"a": {"300 K": [0.057, 0.57, 5.4, null], "600 K": [0.056, 0.55, 5.3, null], "900 K": [0.054, 0.53, 5.1, null]}, "c": {"300 K": [0.07, 0.69, 6.7, null], "600 K": [0.068, 0.68, 6.5, null], "900 K": [0.066, 0.66, 6.4, null]}}, "fermi_level_above_the_conduction_band_bottom_eV": {"300 K": [-0.05, 0.02, 0.17, null], "600 K": [-0.16, -0.03, 0.15, null], "900 K": [-0.29, -0.11, 0.13, null]}, "conductivity_mass_in_electron_masses": {"300 K": [0.46, 0.46, 0.48, null], "600 K": [0.47, 0.47, 0.49, null], "900 K": [0.49, 0.49, 0.51, null]}, "seebeck_mass_in_electron_masses": {"300 K": [0.45, 0.45, 0.46, null], "600 K": [0.46, 0.46, 0.46, null], "900 K": [0.46, 0.46, 0.47, null]}, "highest_power_factor_over_relaxation_time_1e10_W_per_m_K2_s": {"300 K": 2.8, "600 K": 7.7, "900 K": 14}, "doping_at_that_power_factor_per_cm3": {"300 K": 3e+19, "600 K": 7e+19, "900 K": 1e+20}, "seebeck_coefficient_at_that_power_factor_microvolt_per_K": {"300 K": -136, "600 K": -135, "900 K": -136}, "gap_of_these_bands_eV": 5.16}, "structure": {"cell": {"a": 6.828, "c": 9.753}, "sites": [["Rb", "4f", "1/3", "2/3", 0.0595], ["Ge", "2b", 0, 0, 0], ["Si", "6h", 0.3728, 0.1392, 0.25], ["O", "6h", 0.4988, 0.4175, 0.25], ["O", "12i", 0.034, 0.7919, 0.6092]], "relaxed_in": "r²SCAN", "starting_structure": "a calculated one from the Materials Cloud three-dimensional crystals database, as copied in the data set Massive Atomic Diversity"}, "ground_state": {"method": "r²SCAN", "program": "dft", "energy_above_hull_meV_per_atom": 0, "magnetic_order": "none"}, "notes_on_the_results": {"notes": ["The bands have a gap of 5.16 eV, against a gap of 5.16 eV without spin–orbit coupling.", "Within 0.3 eV of their bottom, the conduction bands have minima at Γ (one valley).", "The sums count the calculated bands' states within 1.2 eV of the band edges, with BoltzTraP2's limit on the Fermi function's argument (fd._FD_XMAX) set to 60. For the second set, our script finds the mean squared velocity at each energy in bins of 0.005 meV, on up to eight randomly shifted k-meshes.", "BoltzTraP2 interpolated the bands from 261 k-points that symmetry leaves distinct, and misses further points near the edges by about 1 meV. The crystal's lattice planes lie up to 9.8 Å apart, so each k-point near a band edge was put on a line of 16 across the zone, at right angles to those planes. As a check, the sums were repeated with lines of half as many, and with a Fourier series that is smoother from one line to the next, each time with other random shifts. That changes the given tables of Seebeck coefficients and conductivities by 3% or less, with a coefficient's size taken as at least 86 μV/K and at most 500.", "A null Seebeck coefficient at one doping is where the Fermi level would lie over 0.5 eV beyond the gap, which wasn't calculated."]}, "run_times": {"this_property": ["r²SCAN+SOC single point with band energies, 3 runs (30 atoms, 48 k-points): from 19 s (bands at 24 k-points) to 1.9 min (bands at 110 k-points) on 16 vCPUs, summing to 2.6 min.", "r²SCAN+SOC single point with band energies (30 atoms, 48 k-points, bands at 161 k-points): 3.9 min on 16 vCPUs (Intel Xeon).", "BoltzTraP2, band interpolation and Boltzmann transport, 3 runs (30 atoms, 15 bands): from 21 s (261 irreducible k-points) to 24 s (173 irreducible k-points) on 4 vCPUs (Intel Xeon), summing to 68 s.", "BoltzTraP2, band interpolation and search for valleys (30 atoms, 15 bands, 106 irreducible k-points): 2 s on 4 vCPUs (AMD EPYC).", "Together these used 1.8 vCPU-hours."]}}